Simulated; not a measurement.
{"formula": "La3CuGa2", "space_group": "Pnma", "property": "Bader charges", "method": {"name": "r²SCAN, with Bader's analysis of the density", "program": "our DFT code", "known_error": "In our tests on over 100 crystals, our DFT code's and VASP's mean charges of an element differed by 0.01 e in the median, and by about 0.3 e at most, in perchlorates, where our DFT code's match a calculation with all the electrons."}, "notes": ["Sites are numbered by element in the order of the structure's list, and are given only where an element's atoms differ by 0.05 e or more.", "A Bader charge is not an oxidation state: in a salt it's usually smaller, and in an alloy it also counts how the atoms share the space.", "Our own script averages the atoms' charges, and gives any maximum of the density on a bond between two like atoms of a non-metal or metalloid to those atoms.", "Electrons between the atoms, as in an electride, count as an atom's unless the density has a maximum there."], "caution": "The crystal's structure or ground state is in some doubt; see the notes after the results.", "structure": {"cell": {"a": 12.201, "b": 4.49, "c": 11.874}, "sites": [["La", "4c", 0.0525, 0.25, 0.1277], ["La", "4c", 0.2212, 0.25, 0.8051], ["La", "4c", 0.3743, 0.25, 0.0577], ["Cu", "4c", 0.1226, 0.25, 0.3749], ["Ga", "4c", 0.3068, 0.25, 0.496], ["Ga", "4c", 0.4805, 0.25, 0.8157]], "relaxed_in": "r²SCAN", "starting_structure": "a calculated one from the Alexandria database"}, "values": {"mean_charges_e": {"La": 1.2, "Cu": -0.81, "Ga": -1.39}, "charges_of_unlike_sites_e": {"La1": 1.25, "La2": 1.17, "La3": 1.17, "Ga1": -1.53, "Ga2": -1.26}, "mean_basin_volumes_Å3": {"La": 26.9, "Cu": 20.3, "Ga": 30.8}}, "ground_state": {"method": "r²SCAN", "program": "our DFT code", "energy_above_hull_meV_per_atom": 27, "magnetic_order": "ferromagnetic", "kind_of_order_is_decided_in_this_method": false}, "notes_on_the_results": {"notes": ["The remaining notes are on the crystal's structure and ground state.", "The magnetic order is undecided, since a rougher run with opposed spins, which are slight within the atomic spheres, ended near or below parallel spins and wasn't followed up. DFT often gives a metal weak moments that the real one lacks, so this one's may not be real."]}, "run_times": {"this_property": ["Our DFT code, r²SCAN single point with Bader charges, 2 runs (24 atoms, 144 k-points, spin-polarised): 4.2 to 6.5 min each on 16 vCPUs (Intel Xeon)."]}}